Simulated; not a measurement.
{"formula": "Ta2VO6", "space_group": "P4_2/mnm", "property": "core-level shift in X-ray photoemission", "of": {"line": "O 1s", "reference": "IrO₂, in space group 136"}, "method": {"name": "r²SCAN without a U or spin–orbit coupling, with a core electron taken out of one atom in a supercell of 72 atoms, and the valence electrons relaxed (ΔSCF). Our own script subtracts the reference crystal's result", "program": "VASP 6.6.1, with our DFT code and pydefect 0.10.1 for a charged supercell's images", "known_error": "Our only tests on magnets were ten lines of Fe, Co, Ni, NiO, Co₃Sn₂S₂, CuBi₂O₄ and VN (to which r²SCAN gives moments), of which divalent Cu's lay 1.5 eV below the measured one, and the others from 0.7 below to 0.4 above, while in ionic oxides without moments most lines were about 1 eV too high."}, "notes": ["The spins were started in the crystal's antiferromagnetic order, but without its U. The reference, IrO₂, is calculated with no moments allowed, so any shift includes what the moments themselves do.", "The hole leaves the supercell charged. The screening part includes a correction of +0.30 eV for its periodic images, with the electrons' permittivity of 7.0 to 8.1 that our DFT code gives in PBEsol+U.", "Counted from the valence band's top, as the known error's measurements of such crystals are too, a shift tells as much of that top as of the atom's charge. Counted from the Fermi level, as most spectra are, the line would lie higher by up to that top's real distance from the conduction band. The top is r²SCAN's, whose error differs between kinds of state, so a small shift between two crystals with unlike tops may be the functional's.", "The sites of O are numbered as the structure lists them, and a value without a site is the mean over its atoms.", "A positive shift is a higher binding energy than the reference's. The initial-state part is from the level's depth in the ground state, and the screening part is positive where the hole is screened less well than in the reference. Satellites, vibrations and surfaces are left out.", "The level's depth is from the crystal's own cell, and the screening part from two runs of the supercell with the same settings, with the hole and without. There the hole's atom is a species of its own, and the others may have softer PAW files.", "The reference was calculated at its measured structure.", "The remaining notes are on the crystal's structure and ground state.", "In our tests on oxides, the gap in r²SCAN with a U missed measured ones by 0.5 eV on average, and was about as often too wide as too narrow.", "r²SCAN+U can choose the wrong magnetic order, or give one to a crystal that really has none."], "caution": "The crystal's structure or ground state is in some doubt; see the notes after the results.", "values": {"binding_energy_from_the_valence_band_top_eV": 530.96, "binding_energy_shift_eV": 0.96, "initial_state_part_eV": -0.25, "screening_part_eV": 1.22, "binding_energy_from_the_valence_band_top_by_site_eV": {"O1": 530.94, "O2": 530.98}, "binding_energy_shift_by_site_eV": {"O1": 0.94, "O2": 0.98}, "initial_state_part_by_site_eV": {"O1": -0.26, "O2": -0.25}, "screening_part_by_site_eV": {"O1": 1.2, "O2": 1.22}, "counted_from": "the valence band's top", "reference_counted_from": "the Fermi level"}, "structure": {"cell": {"a": 4.778, "c": 9.149}, "sites": [["Ta", "4e", 0, 0, 0.3306], ["V", "2a", 0, 0, 0], ["O", "4f", 0.313, 0.313, 0], ["O", "8j", 0.2951, 0.2951, 0.3233]], "relaxed_in": "r²SCAN+U (U = 1 eV on V)", "starting_structure": "a measured one from the Crystallography Open Database"}, "ground_state": {"method": "r²SCAN+U", "program": "our DFT code", "energy_above_hull_meV_per_atom": 0, "magnetic_order": "antiferromagnetic"}, "notes_on_the_results": {"notes": ["The remaining notes are on the crystal's structure and ground state.", "Its volume ends 5% larger than in the measured structure from which it began, which is beyond the usual error.", "The lowest calculated mixture of competing phases rests on the fitted energy of V, with which that metal's compounds are usually off by 0.1 eV for each of its atoms, and seldom by over 0.3. Alloys and other metal-rich compounds of V are left out in r²SCAN+U, and one of them might lower the mixture."]}, "run_times": {"this_property": ["Our DFT code, PBEsol+U DFPT permittivity and Born charges with their ground state (36 atoms, 72 k-points, further k-points of its own for the field's response, spin-polarised): 2.4 min on 16 vCPUs (AMD EPYC).", "pydefect, image-charge correction: 2 s on 4 vCPUs (AMD EPYC).", "Its runs, timed or not, include those on its reference."]}}